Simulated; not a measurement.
{"material": "amorphous Ti₀.₉Ta₀.₁O₂.₀₅ on InAlAs₂", "family": "amorphous insulators on silicon, germanium and other cubic channels", "design": {"channel": "InAlAs2", "host": "Ti", "guest": "Ta", "share": 0.1, "nitrogen": 0}, "what": "one periodic stack of amorphous Ti₀.₉Ta₀.₁O₂.₀₅ and InAlAs₂(001), with two interfaces", "formula": "Al24In24Ta4Ti40As40O102", "method": "A stack is periodic, with two abrupt interfaces on InAlAs₂(001), and has no native oxide, interlayer, hydrogen or fixed charge. Both of the channel's faces end in Al and In. The insulator has just enough extra anions to take the electrons of the faces' cut bonds. The channel is an unstrained, ordered cell of eight atoms, and not a random alloy. The insulator was melted and quenched between the faces by the learned potential PET-MAD, with every mass set to 25 u, under restraints that keep the channel whole, its back bonds free of anions, the anions apart and the film unpolarised. Then r²SCAN relaxed it for up to about eight steps at one k-point, with the channel's inner planes held, and lined up the two sides by the potentials at their atoms. The insulator's edges are medians over 6 cells of the glass alone, which PET-MAD quenched and r²SCAN relaxed. They are from PBE0 with 1/ε∞ of exact exchange, in one snapshot of PET-MAD's zero-point and 300 K vibrations. The channel's edges are HSE06's at r²SCAN's lattice, with the valence edge raised as spin–orbit coupling raises r²SCAN's. The code is our DFT code, but for the channel's lattice and spin–orbit shift and the glass's ε∞, which are VASP's.", "check_against_measurements": {"summary": "This method failed its check, against internal photoemission from one group on 12 channels and photoemission from seven groups on silicon. Between channels, a change in the insulator's conduction edge over the channel's valence edge was 0.68 eV off (root mean square), where 0.5 was allowed and predicting no change gives 0.70. A change of insulator was 0.69 eV off for electrons, against 0.64, and 0.87 for holes, against 0.92. Without silica, both were about twice as far off as predicting no change. Against internal photoemission, the conduction edges of insulators other than silica lay 0.5 eV too low on silicon, on average, and 0.5 eV too high on germanium. Barriers for holes were 0.7 eV too high on average, and Al₂O₃'s and HfO₂'s on silicon 0.9 to 2.3 eV too high. Nine of the alloy channels weren't compared, SiGe among them. The channel's gap, which the barrier for electrons subtracts, is unchecked, as are the density, the permittivity and the bonds.", "properties": {}}, "caveats": ["The potential feels no long-range field, and it sets where the ions near the interface end up, and so the interface's dipole. Melting eight pairs again in r²SCAN moved their mean barriers by up to 0.7 eV, and the standard errors leave that out.", "A stack has a gap if r²SCAN gives it over 0.3 eV at its one k-point. The others are averaged in, and the mean is unsound if they are the majority.", "By our own rule, a cell is partly crystallised if its cations' strongest Bragg peak is over half a perfect crystal's. Glassy ones have 0.15 to 0.4 of it, and some lie between.", "The hybrid's gaps of these glasses can miss those of real films by about 2 eV either way. Silica's is 9.9 eV against a measured 8.9 (Afanas'ev and Stesmans, 2000)."], "this_stack": {"electron_barrier_ev": 0.54, "hole_barrier_ev": 2.755, "r2scan_gap_at_one_k_point_ev": 1.448}, "mean_of_all_stacks": {"electron_barrier_ev": 0.336, "hole_barrier_ev": 2.956, "percent_with_a_gap": 100.0}, "partly_crystallised": false, "strongest_bragg_peak_of_the_cations": 0.232, "mean_atom_of_the_channel_faces": {"bonds_to_insulator_anions": 2.062, "bonds_to_insulator_cations": 0.188, "bonds_along_the_face": 0.0, "share_with_under_four_bonds": 0.0}, "largest_force_left_ev_angstrom": 0.073, "quench_ps": 13.8, "structure_from_learned_potential": {"lattice_angstrom": [[11.771, 0.0, 0.0], [0.0, 11.771, 0.0], [0.0, 0.0, 31.52]], "sites_fractional": [["Al", 0.969, 0.9933, 0.4676], ["In", 0.258, 0.2727, 0.4517], ["Al", 0.0036, 0.5209, 0.469], ["In", 0.2121, 0.7158, 0.4591], ["Al", 0.5129, 0.0301, 0.4821], ["In", 0.7159, 0.2446, 0.4782], ["Al", 0.4787, 0.4777, 0.4612], ["In", 0.7506, 0.7615, 0.4497], ["As", 0.0958, 0.3811, 0.4178], ["As", 0.3909, 0.1183, 0.4223], ["As", 0.099, 0.8761, 0.4207], ["As", 0.3815, 0.6221, 0.4177], ["As", 0.6109, 0.364, 0.4191], ["As", 0.8726, 0.139, 0.4248], ["As", 0.5902, 0.8861, 0.4225], ["As", 0.8882, 0.6245, 0.4152], ["Al", 0.9922, 0.245, 0.3739], ["In", 0.2468, 0.9955, 0.3758], ["Al", 0.9999, 0.7525, 0.371], ["In", 0.2455, 0.4968, 0.3723], ["Al", 0.4986, 0.2432, 0.3729], ["In", 0.7459, 0.0041, 0.3769], ["Al", 0.4962, 0.7497, 0.3736], ["In", 0.7454, 0.4937, 0.3737], ["As", 0.1142, 0.125, 0.3268], ["As", 0.3858, 0.375, 0.3268], ["As", 0.1142, 0.625, 0.3268], ["As", 0.3858, 0.875, 0.3268], ["As", 0.6142, 0.125, 0.3268], ["As", 0.8858, 0.375, 0.3268], ["As", 0.6142, 0.625, 0.3268], ["As", 0.8858, 0.875, 0.3268], ["Al", 0.0, 0.0, 0.2801], ["In", 0.25, 0.25, 0.2801], ["Al", 0.0, 0.5, 0.2801], ["In", 0.25, 0.75, 0.2801], ["Al", 0.5, 0.0, 0.2801], ["In", 0.75, 0.25, 0.2801], ["Al", 0.5, 0.5, 0.2801], ["In", 0.75, 0.75, 0.2801], ["As", 0.1142, 0.375, 0.2334], ["As", 0.3858, 0.125, 0.2334], ["As", 0.1142, 0.875, 0.2334], ["As", 0.3858, 0.625, 0.2334], ["As", 0.6142, 0.375, 0.2334], ["As", 0.8858, 0.125, 0.2334], ["As", 0.6142, 0.875, 0.2334], ["As", 0.8858, 0.625, 0.2334], ["Al", 0.0, 0.25, 0.1867], ["In", 0.25, 0.0, 0.1867], ["Al", 0.0, 0.75, 0.1867], ["In", 0.25, 0.5, 0.1867], ["Al", 0.5, 0.25, 0.1867], ["In", 0.75, 0.0, 0.1867], ["Al", 0.5, 0.75, 0.1867], ["In", 0.75, 0.5, 0.1867], ["As", 0.1142, 0.125, 0.14], ["As", 0.3858, 0.375, 0.14], ["As", 0.1142, 0.625, 0.14], ["As", 0.3858, 0.875, 0.14], ["As", 0.6142, 0.125, 0.14], ["As", 0.8858, 0.375, 0.14], ["As", 0.6142, 0.625, 0.14], ["As", 0.8858, 0.875, 0.14], ["Al", 0.0051, 0.9963, 0.0928], ["In", 0.2559, 0.2391, 0.0932], ["Al", 0.9981, 0.5037, 0.0942], ["In", 0.2494, 0.7462, 0.0933], ["Al", 0.4969, 0.0033, 0.0938], ["In", 0.7511, 0.2501, 0.0919], ["Al", 0.5066, 0.4959, 0.0933], ["In", 0.7544, 0.7436, 0.0942], ["As", 0.1223, 0.3816, 0.0528], ["As", 0.3915, 0.1231, 0.0425], ["As", 0.1133, 0.8663, 0.0445], ["As", 0.3887, 0.6196, 0.0492], ["As", 0.6093, 0.3679, 0.0439], ["As", 0.8991, 0.1269, 0.047], ["As", 0.6184, 0.8756, 0.0525], ["As", 0.8743, 0.6122, 0.0447], ["Al", 0.991, 0.2871, 0.0056], ["In", 0.2791, 0.9653, 0.0027], ["Al", 0.975, 0.7512, 0.0005], ["In", 0.296, 0.4543, 0.007], ["Al", 0.5082, 0.248, 0.9866], ["In", 0.7314, 0.023, 0.0098], ["Al", 0.504, 0.7523, 0.0068], ["In", 0.7529, 0.4703, 0.9939], ["O", 0.5795, 0.6597, 0.9752], ["O", 0.2739, 0.042, 0.7291], ["O", 0.6949, 0.5115, 0.9327], ["O", 0.3396, 0.4201, 0.5786], ["O", 0.4354, 0.9887, 0.5279], ["O", 0.7415, 0.3224, 0.5389], ["Ti", 0.9553, 0.7795, 0.7623], ["Ti", 0.674, 0.5433, 0.6263], ["Ti", 0.7029, 0.8432, 0.7638], ["O", 0.6429, 0.0985, 0.8591], ["O", 0.283, 0.4406, 0.8034], ["O", 0.9722, 0.4136, 0.5833], ["O", 0.298, 0.8218, 0.7695], ["Ti", 0.629, 0.2932, 0.5896], ["O", 0.2841, 0.638, 0.7051], ["O", 0.1868, 0.0282, 0.8094], ["O", 0.3272, 0.2273, 0.6761], ["Ti", 0.5882, 0.0194, 0.8132], ["O", 0.0444, 0.5144, 0.8042], ["Ta", 0.3, 0.7902, 0.7105], ["O", 0.6227, 0.1855, 0.7887], ["O", 0.8025, 0.7394, 0.7936], ["Ti", 0.2162, 0.9015, 0.6173], ["O", 0.6711, 0.9281, 0.657], ["O", 0.5301, 0.2441, 0.9265], ["Ti", 0.655, 0.1504, 0.733], ["O", 0.7069, 0.3994, 0.8447], ["O", 0.3018, 0.2242, 0.7783], ["Ti", 0.716, 0.2454, 0.8391], ["O", 0.1541, 0.4402, 0.7259], ["O", 0.2302, 0.0081, 0.5654], ["O", 0.6408, 0.9897, 0.7577], ["O", 0.5012, 0.7134, 0.543], ["O", 0.0636, 0.2862, 0.9568], ["O", 0.8949, 0.862, 0.9775], ["O", 0.6637, 0.6467, 0.8715], ["Ti", 0.3039, 0.9277, 0.8124], ["O", 0.8198, 0.1222, 0.7328], ["Ti", 0.2133, 0.5032, 0.6806], ["O", 0.9414, 0.9908, 0.662], ["O", 0.4804, 0.3751, 0.7475], ["O", 0.8836, 0.7737, 0.5728], ["Ti", 0.9312, 0.8783, 0.6191], ["O", 0.3706, 0.4489, 0.6711], ["Ti", 0.94, 0.0002, 0.7171], ["O", 0.2363, 0.7397, 0.9444], ["Ti", 0.6144, 0.612, 0.5408], ["O", 0.9307, 0.291, 0.6569], ["O", 0.3095, 0.0213, 0.6386], ["O", 0.329, 0.8202, 0.5941], ["O", 0.6492, 0.8683, 0.8228], ["Ti", 0.5934, 0.8019, 0.6724], ["O", 0.8472, 0.2212, 0.8129], ["O", 0.4376, 0.8325, 0.6859], ["O", 0.8373, 0.5202, 0.6686], ["O", 0.8777, 0.3528, 0.7346], ["O", 0.0942, 0.5803, 0.6568], ["Ti", 0.7704, 0.5037, 0.881], ["O", 0.0718, 0.8822, 0.599], ["O", 0.8299, 0.8627, 0.8807], ["Ti", 0.3808, 0.062, 0.5839], ["Ti", 0.3457, 0.3371, 0.6308], ["O", 0.5102, 0.0364, 0.6103], ["O", 0.5111, 0.3132, 0.6345], ["Ti", 0.0255, 0.6211, 0.8454], ["O", 0.6173, 0.1412, 0.9831], ["O", 0.4626, 0.5042, 0.91], ["Ti", 0.1422, 0.6172, 0.9315], ["O", 0.4674, 0.3248, 0.8468], ["O", 0.1996, 0.4821, 0.9533], ["Ti", 0.1438, 0.1232, 0.5434], ["Ti", 0.6654, 0.0056, 0.6062], ["O", 0.864, 0.3256, 0.9783], ["Ti", 0.9259, 0.2305, 0.7616], ["Ti", 0.401, 0.828, 0.5421], ["Ti", 0.1844, 0.8452, 0.9059], ["O", 0.0972, 0.5076, 0.8864], ["O", 0.0466, 0.9129, 0.9109], ["O", 0.0352, 0.2803, 0.8798], ["Ta", 0.9154, 0.2649, 0.9187], ["O", 0.734, 0.3835, 0.6212], ["O", 0.6401, 0.9049, 0.5617], ["Ti", 0.183, 0.1292, 0.7664], ["O", 0.8267, 0.9747, 0.5869], ["Ti", 0.0431, 0.3189, 0.6183], ["Ti", 0.1415, 0.3685, 0.9108], ["Ti", 0.4295, 0.3525, 0.903], ["Ti", 0.5264, 0.3829, 0.6916], ["O", 0.762, 0.2243, 0.8986], ["Ti", 0.812, 0.3662, 0.6795], ["O", 0.9714, 0.654, 0.7308], ["O", 0.3017, 0.7982, 0.5048], ["O", 0.5132, 0.0024, 0.9154], ["O", 0.1211, 0.7111, 0.8807], ["O", 0.181, 0.3758, 0.6396], ["Ti", 0.8423, 0.4395, 0.5527], ["O", 0.0411, 0.8916, 0.7391], ["O", 0.5796, 0.5305, 0.4961], ["O", 0.1134, 0.5988, 0.4863], ["O", 0.4377, 0.0032, 0.8118], ["O", 0.5215, 0.1127, 0.7063], ["O", 0.8731, 0.6271, 0.8619], ["Ti", 0.5606, 0.6204, 0.9199], ["O", 0.5672, 0.5169, 0.588], ["O", 0.4243, 0.8577, 0.9814], ["Ta", 0.7884, 0.8601, 0.5417], ["O", 0.0227, 0.6568, 0.9625], ["O", 0.2715, 0.9586, 0.9363], ["O", 0.4869, 0.7554, 0.9064], ["O", 0.2393, 0.2266, 0.5161], ["O", 0.34, 0.2079, 0.5872], ["O", 0.6384, 0.6981, 0.6353], ["O", 0.7636, 0.566, 0.571], ["O", 0.0492, 0.0626, 0.5056], ["O", 0.071, 0.1941, 0.5865], ["O", 0.9095, 0.7585, 0.6553], ["O", 0.2783, 0.319, 0.896], ["O", 0.0276, 0.7465, 0.8108], ["Ti", 0.372, 0.3201, 0.5396], ["O", 0.633, 0.7567, 0.7253], ["O", 0.8356, 0.8893, 0.7401], ["Ti", 0.3968, 0.3381, 0.7945], ["O", 0.5186, 0.2814, 0.5458], ["O", 0.1942, 0.844, 0.6722], ["Ti", 0.759, 0.754, 0.8492], ["O", 0.3745, 0.3898, 0.4838], ["O", 0.6719, 0.2896, 0.7013], ["O", 0.0781, 0.2703, 0.7844], ["O", 0.305, 0.8671, 0.8658], ["O", 0.8602, 0.9046, 0.4888], ["O", 0.9323, 0.1016, 0.9297], ["Ti", 0.6271, 0.1086, 0.9217], ["Ta", 0.8949, 0.9451, 0.9265], ["O", 0.6881, 0.1607, 0.6024], ["O", 0.7165, 0.7289, 0.5144], ["O", 0.8822, 0.4219, 0.9023], ["O", 0.7382, 0.0025, 0.9414], ["Ti", 0.4187, 0.8859, 0.9222], ["O", 0.0353, 0.1192, 0.7369], ["O", 0.3977, 0.3439, 0.974], ["Ti", 0.3725, 0.0917, 0.6883], ["Ti", 0.1414, 0.4144, 0.7825], ["Ti", 0.9549, 0.6251, 0.6753], ["O", 0.6353, 0.0982, 0.4918], ["O", 0.6071, 0.5023, 0.6799], ["O", 0.9002, 0.4648, 0.5013]]}, "structure_after_r2scan": {"lattice_angstrom": [[11.771, 0.0, 0.0], [0.0, 11.771, 0.0], [0.0, 0.0, 31.52]], "sites_fractional": [["Al", 0.9811, 0.9947, 0.4674], ["In", 0.2649, 0.273, 0.451], ["Al", 0.0073, 0.5198, 0.4684], ["In", 0.2126, 0.7156, 0.461], ["Al", 0.5234, 0.0301, 0.481], ["In", 0.7248, 0.2429, 0.477], ["Al", 0.4882, 0.4788, 0.4607], ["In", 0.7585, 0.7656, 0.4501], ["As", 0.101, 0.38, 0.4183], ["As", 0.3964, 0.1188, 0.4221], ["As", 0.1042, 0.8751, 0.4203], ["As", 0.3847, 0.6257, 0.4202], ["As", 0.6172, 0.3633, 0.4187], ["As", 0.8794, 0.1386, 0.425], ["As", 0.5954, 0.8853, 0.4229], ["As", 0.8912, 0.6256, 0.4154], ["Al", 0.9952, 0.2467, 0.3735], ["In", 0.2495, 0.9975, 0.3756], ["Al", 0.0016, 0.7537, 0.3708], ["In", 0.2494, 0.5005, 0.3731], ["Al", 0.5004, 0.2452, 0.3725], ["In", 0.7487, 0.0058, 0.3768], ["Al", 0.4973, 0.7502, 0.3737], ["In", 0.7476, 0.4962, 0.3734], ["As", 0.1142, 0.125, 0.3268], ["As", 0.3858, 0.375, 0.3268], ["As", 0.1142, 0.625, 0.3268], ["As", 0.3858, 0.875, 0.3268], ["As", 0.6142, 0.125, 0.3268], ["As", 0.8858, 0.375, 0.3268], ["As", 0.6142, 0.625, 0.3268], ["As", 0.8858, 0.875, 0.3268], ["Al", 0.0, 0.0, 0.2801], ["In", 0.25, 0.25, 0.2801], ["Al", 0.0, 0.5, 0.2801], ["In", 0.25, 0.75, 0.2801], ["Al", 0.5, 0.0, 0.2801], ["In", 0.75, 0.25, 0.2801], ["Al", 0.5, 0.5, 0.2801], ["In", 0.75, 0.75, 0.2801], ["As", 0.1142, 0.375, 0.2334], ["As", 0.3858, 0.125, 0.2334], ["As", 0.1142, 0.875, 0.2334], ["As", 0.3858, 0.625, 0.2334], ["As", 0.6142, 0.375, 0.2334], ["As", 0.8858, 0.125, 0.2334], ["As", 0.6142, 0.875, 0.2334], ["As", 0.8858, 0.625, 0.2334], ["Al", 0.0, 0.25, 0.1867], ["In", 0.25, 0.0, 0.1867], ["Al", 0.0, 0.75, 0.1867], ["In", 0.25, 0.5, 0.1867], ["Al", 0.5, 0.25, 0.1867], ["In", 0.75, 0.0, 0.1867], ["Al", 0.5, 0.75, 0.1867], ["In", 0.75, 0.5, 0.1867], ["As", 0.1142, 0.125, 0.14], ["As", 0.3858, 0.375, 0.14], ["As", 0.1142, 0.625, 0.14], ["As", 0.3858, 0.875, 0.14], ["As", 0.6142, 0.125, 0.14], ["As", 0.8858, 0.375, 0.14], ["As", 0.6142, 0.625, 0.14], ["As", 0.8858, 0.875, 0.14], ["Al", 0.0048, 0.9974, 0.0927], ["In", 0.2565, 0.2393, 0.0935], ["Al", 0.9994, 0.5038, 0.0943], ["In", 0.2488, 0.7472, 0.0934], ["Al", 0.4972, 0.0039, 0.0934], ["In", 0.7503, 0.2517, 0.0919], ["Al", 0.5054, 0.498, 0.093], ["In", 0.7545, 0.7437, 0.0945], ["As", 0.1263, 0.3838, 0.0529], ["As", 0.394, 0.1274, 0.0419], ["As", 0.1153, 0.8692, 0.0439], ["As", 0.3904, 0.6243, 0.0484], ["As", 0.6106, 0.3715, 0.0431], ["As", 0.8997, 0.1303, 0.0466], ["As", 0.6203, 0.8775, 0.0522], ["As", 0.8775, 0.6149, 0.0445], ["Al", 0.9934, 0.291, 0.0063], ["In", 0.2833, 0.9671, 0.0025], ["Al", 0.9761, 0.7563, 0.0008], ["In", 0.2982, 0.4579, 0.0065], ["Al", 0.5113, 0.2539, 0.9855], ["In", 0.7319, 0.0264, 0.0096], ["Al", 0.5062, 0.7569, 0.0061], ["In", 0.7552, 0.4769, 0.9938], ["O", 0.5837, 0.6646, 0.9749], ["O", 0.2856, 0.0735, 0.7326], ["O", 0.7023, 0.5214, 0.9319], ["O", 0.3577, 0.4244, 0.5751], ["O", 0.444, 0.9907, 0.5271], ["O", 0.7522, 0.3183, 0.5391], ["Ti", 0.9699, 0.7869, 0.7612], ["Ti", 0.681, 0.5508, 0.6235], ["Ti", 0.7204, 0.8524, 0.7639], ["O", 0.6506, 0.1083, 0.8578], ["O", 0.3124, 0.4725, 0.8004], ["O", 0.9798, 0.4206, 0.5828], ["O", 0.3171, 0.836, 0.7685], ["Ti", 0.6478, 0.2862, 0.5896], ["O", 0.2896, 0.6337, 0.7095], ["O", 0.1993, 0.0415, 0.8114], ["O", 0.3431, 0.243, 0.675], ["Ti", 0.6005, 0.0259, 0.8123], ["O", 0.0774, 0.5181, 0.8032], ["Ta", 0.3204, 0.7846, 0.7118], ["O", 0.6358, 0.1952, 0.7873], ["O", 0.8196, 0.7511, 0.7935], ["Ti", 0.2382, 0.9064, 0.6188], ["O", 0.6822, 0.937, 0.6588], ["O", 0.5367, 0.2532, 0.9259], ["Ti", 0.6697, 0.1569, 0.7325], ["O", 0.7166, 0.4084, 0.8442], ["O", 0.2934, 0.263, 0.7827], ["Ti", 0.7234, 0.2542, 0.8386], ["O", 0.1718, 0.4295, 0.7255], ["O", 0.2434, 0.014, 0.5685], ["O", 0.6531, 0.9974, 0.7567], ["O", 0.5042, 0.7251, 0.5311], ["O", 0.0671, 0.2954, 0.9575], ["O", 0.8942, 0.8695, 0.9797], ["O", 0.6748, 0.6579, 0.8716], ["Ti", 0.315, 0.939, 0.8127], ["O", 0.8334, 0.1294, 0.7322], ["Ti", 0.2255, 0.5031, 0.681], ["O", 0.9626, 0.9957, 0.6614], ["O", 0.494, 0.3777, 0.7456], ["O", 0.9019, 0.7739, 0.5739], ["Ti", 0.9517, 0.8786, 0.6196], ["O", 0.3824, 0.4598, 0.6681], ["Ti", 0.9566, 0.0085, 0.7165], ["O", 0.2341, 0.748, 0.946], ["Ti", 0.6183, 0.6223, 0.5383], ["O", 0.9444, 0.2952, 0.6558], ["O", 0.3346, 0.0274, 0.6403], ["O", 0.353, 0.829, 0.5954], ["O", 0.6638, 0.8778, 0.8225], ["Ti", 0.6156, 0.8031, 0.6732], ["O", 0.8556, 0.2279, 0.8133], ["O", 0.4584, 0.813, 0.6854], ["O", 0.8517, 0.5231, 0.6679], ["O", 0.8891, 0.3601, 0.7339], ["O", 0.1057, 0.5825, 0.6581], ["Ti", 0.7808, 0.512, 0.8804], ["O", 0.0947, 0.8762, 0.6015], ["O", 0.841, 0.8669, 0.8821], ["Ti", 0.3986, 0.0683, 0.5842], ["Ti", 0.3586, 0.3486, 0.6276], ["O", 0.534, 0.0573, 0.6066], ["O", 0.5255, 0.3197, 0.6327], ["Ti", 0.0407, 0.6246, 0.8429], ["O", 0.6194, 0.1461, 0.9821], ["O", 0.4686, 0.5129, 0.9098], ["Ti", 0.1406, 0.6252, 0.9314], ["O", 0.4784, 0.3355, 0.847], ["O", 0.2017, 0.4918, 0.9532], ["Ti", 0.1569, 0.1248, 0.5432], ["Ti", 0.6861, 0.0091, 0.6072], ["O", 0.8668, 0.3301, 0.9787], ["Ti", 0.9366, 0.24, 0.7626], ["Ti", 0.4008, 0.8339, 0.5394], ["Ti", 0.1903, 0.8519, 0.9062], ["O", 0.0976, 0.5141, 0.8868], ["O", 0.0525, 0.9155, 0.9148], ["O", 0.0399, 0.2862, 0.8808], ["Ta", 0.9201, 0.2712, 0.9197], ["O", 0.7419, 0.3912, 0.6184], ["O", 0.6582, 0.9037, 0.565], ["Ti", 0.1886, 0.1469, 0.7697], ["O", 0.8469, 0.9757, 0.5873], ["Ti", 0.0541, 0.3255, 0.6163], ["Ti", 0.1455, 0.3766, 0.9112], ["Ti", 0.4343, 0.3625, 0.9035], ["Ti", 0.5407, 0.3855, 0.6895], ["O", 0.7671, 0.231, 0.8988], ["Ti", 0.8261, 0.3707, 0.6788], ["O", 0.9823, 0.6564, 0.7318], ["O", 0.2852, 0.809, 0.5084], ["O", 0.5193, 0.012, 0.9134], ["O", 0.1322, 0.716, 0.8793], ["O", 0.1939, 0.3819, 0.6366], ["Ti", 0.8475, 0.4399, 0.552], ["O", 0.0566, 0.8994, 0.7382], ["O", 0.5889, 0.5282, 0.4968], ["O", 0.1149, 0.5974, 0.4879], ["O", 0.4491, 0.0138, 0.8117], ["O", 0.5327, 0.125, 0.7061], ["O", 0.8852, 0.6301, 0.8587], ["Ti", 0.5683, 0.6287, 0.9195], ["O", 0.5638, 0.5516, 0.5888], ["O", 0.4292, 0.8636, 0.9802], ["Ta", 0.8056, 0.8607, 0.5429], ["O", 0.0186, 0.6646, 0.9608], ["O", 0.2786, 0.9647, 0.9356], ["O", 0.4934, 0.7629, 0.9058], ["O", 0.2544, 0.2237, 0.5156], ["O", 0.3523, 0.2129, 0.5874], ["O", 0.6741, 0.706, 0.6368], ["O", 0.7658, 0.5664, 0.5686], ["O", 0.0636, 0.0633, 0.5053], ["O", 0.0822, 0.2006, 0.5848], ["O", 0.9249, 0.7647, 0.6574], ["O", 0.2823, 0.3329, 0.8935], ["O", 0.0426, 0.7527, 0.8092], ["Ti", 0.3883, 0.3181, 0.5377], ["O", 0.6558, 0.7601, 0.7262], ["O", 0.8512, 0.8995, 0.739], ["Ti", 0.4128, 0.3592, 0.7949], ["O", 0.5337, 0.2782, 0.5456], ["O", 0.2206, 0.85, 0.6744], ["Ti", 0.7734, 0.7607, 0.8493], ["O", 0.3859, 0.3871, 0.4826], ["O", 0.6866, 0.2951, 0.6992], ["O", 0.0821, 0.2791, 0.7871], ["O", 0.3135, 0.8752, 0.8653], ["O", 0.8732, 0.9068, 0.4897], ["O", 0.938, 0.1081, 0.9311], ["Ti", 0.634, 0.1184, 0.9211], ["Ta", 0.8997, 0.9518, 0.9287], ["O", 0.7207, 0.1635, 0.6057], ["O", 0.7292, 0.7324, 0.5152], ["O", 0.8883, 0.4291, 0.9036], ["O", 0.742, 0.0093, 0.9408], ["Ti", 0.4264, 0.8948, 0.9209], ["O", 0.0474, 0.1286, 0.7386], ["O", 0.3999, 0.349, 0.9719], ["Ti", 0.3837, 0.1086, 0.6896], ["Ti", 0.1732, 0.4127, 0.7827], ["Ti", 0.9671, 0.6282, 0.6762], ["O", 0.646, 0.0966, 0.4927], ["O", 0.6186, 0.5069, 0.6781], ["O", 0.903, 0.4615, 0.5003]]}, "definitions": "The barrier for holes is the channel's valence edge less the insulator's, and that for electrons is the insulator's conduction edge less the channel's. By our own rule, the glass's valence edge passes over one filled level for every 20 anions, which in oxides usually puts it 0.2 to 0.7 eV under the highest, and with nitrogen can put it further. Its conduction edge passes over up to as many empty levels that are spread over fewer than ten atoms.", "run_times": ["r²SCAN and HSE06 on the channel's crystal in our DFT code (8 atoms): 322 s on 16 vCPUs (Intel Xeon).", "melt, quench and vibrations of the glass with PET-MAD, 6 runs (107 atoms): 2,342 to 2,543 s each on 4 vCPUs (AMD EPYC).", "r²SCAN relaxation of the glass in our DFT code, 6 runs (107 atoms): 296 to 766 s each on 16 vCPUs (AMD EPYC).", "levels of the glass in our DFT code, once with HSE06 and twice with dielectric-dependent PBE0, 6 runs (107 atoms): 340 to 568 s each on 16 vCPUs (AMD EPYC, Intel Xeon).", "melt and quench of the insulator on the channel with PET-MAD, 10 runs (234 atoms): 878 to 1,435 s each on 16 vCPUs (AMD EPYC, Intel Xeon).", "r²SCAN relaxation of the stack in our DFT code, 10 runs (234 atoms): 280 to 949 s each on 16 vCPUs (Intel Xeon)."]}